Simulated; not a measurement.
{"formula": "La2Ni2Ag3", "space_group": "C2/m", "property": "relaxed structure and formation energy", "method": {"name": "r²SCAN", "program": "dft", "known_error": "On alloys and other crystals with few anions or none in our tests, it missed measured formation enthalpies by 0.05 eV per atom and volumes by 1.5% on average. Its competing phases and elements may have used any of our builds. Put on one zero, their energies agreed within 0.13 meV per atom in nine of ten, but about one magnetic run in fifty ended in another state."}, "notes": ["A learned potential took the relaxation's first steps, and DFT finished it. No distortion of lower symmetry was looked for, except any that an order of spins or orbitals brings, so the crystal may be unstable against one.", "The hull is built from a list of measured and predicted phases of these elements, in the same method. Most of those were relaxed by a learned potential and then loosely by DFT, which in a few left the potential's cell as it was.", "In our tests the cohesive energies of 22 transition metals missed by 0.4 eV per atom on average, and a compound carries its elements' errors in proportion.", "The states at the Fermi level are averaged over about 0.1 eV.", "A label such as Ag1 counts that element's sites, in the structure's order.", "The formation energy is relative to double hcp La, ferromagnetic fcc Ni and fcc Ag.", "Our list of phases has no other structure of this formula, so none was compared."], "structure": {"cell": {"a": 9.836, "b": 4.194, "c": 6.964, "beta": 98.46}, "sites": [["La", "4i", 0.3761, 0, 0.6627], ["Ni", "4i", 0.0798, 0, 0.6475], ["Ag", "2a", 0, 0, 0], ["Ag", "4i", 0.3137, 0, 0.1257]], "relaxed_in": "r²SCAN", "before_relaxation": {"source": "a calculated one from the Alexandria database", "space_group": "C2/m", "cell": {"a": 9.945, "b": 4.242, "c": 6.981, "beta": 98.08}, "sites": [["La", "4i", 0.3766, 0, 0.6624], ["Ni", "4i", 0.0813, 0, 0.6457], ["Ag", "2a", 0, 0, 0], ["Ag", "4i", 0.3125, 0, 0.1287]]}}, "values": {"formation_energy_eV_per_atom": -0.233, "energy_above_hull_meV_per_atom": 48, "cohesive_energy_eV_per_atom": 3.92, "band_gap_eV": 0.0, "states_at_fermi_level_per_eV_per_atom": 0.46, "unenhanced_sommerfeld_coefficient_mJ_per_K2_per_mol_of_atoms": 1.09, "density_g_per_cm3": 8.4, "volume_Å3_per_atom": 20.3, "magnetic_order": "none", "dimensions_of_bonding": 3, "is_polar": false, "nearest_neighbours_Å": {"Ni–Ni": 2.39, "Ni–Ag": 2.68, "La–Ni": 2.9}, "neighbours": {"La": "5 Ni (1 at 2.90, 2 at 2.91 and 2 at 3.09 Å), 7 Ag at 3.19 to 3.70 Å and 3 La (1 at 3.56 and 2 at 3.75 Å)", "Ni": "1 Ni at 2.39 Å, 3 Ag (1 at 2.68 and 2 at 2.74 Å) and 5 La (1 at 2.90, 2 at 2.91 and 2 at 3.09 Å)", "Ag1": "2 Ni at 2.68 Å (180° apart), 6 Ag (4 at 3.00 and 2 at 3.08 Å) and 4 La at 3.25 Å [cuboctahedron]", "Ag2": "2 Ni at 2.74 Å, 5 Ag (2 at 2.90, 2 at 3.00 and 1 at 3.08 Å) and 4 La (1 at 3.19, 2 at 3.30 and 1 at 3.37 Å)"}, "lowest_mixture_of_other_formulas": [{"formula": "LaAg2", "space_group": "Imma", "share_of_atoms": 0.618, "formation_energy_eV_per_atom": -0.3, "structure_is_from": "the Materials Project"}, {"formula": "La5Ni19", "space_group": "R-3m", "share_of_atoms": 0.361, "formation_energy_eV_per_atom": -0.252, "structure_is_by_analogy": true}, {"formula": "La14Ag51", "space_group": "P-6", "share_of_atoms": 0.021, "formation_energy_eV_per_atom": -0.253, "structure_is_from": "the Materials Project"}], "energy_above_that_mixture_meV_per_atom": 48}, "notes_on_the_results": {"notes": ["No lower state came from starting with parallel or opposed spins."]}, "run_times": {"relaxation_and_ground_state": ["The learned potential PET-OMat, first guess at the structure, which DFT may not use (7 atoms): 9 s on 4 vCPUs (AMD EPYC).", "r²SCAN single point, 8 runs (7 atoms): from 9 s (240 k-points, light settings) to 40 s (240 k-points, spin-polarised, light settings) on 4 vCPUs (AMD EPYC), summing to 2.8 min.", "r²SCAN single point, 5 runs: from 12 s (7 atoms, 750 k-points) to 25 s (14 atoms, 120 k-points, spin-polarised, light settings) on 16 vCPUs (AMD EPYC), summing to 96 s.", "r²SCAN relaxation (7 atoms, 288 k-points, 5 steps): 13 s on 16 vCPUs (AMD EPYC).", "r²SCAN single point with band energies (7 atoms, 360 k-points, bands at 451 k-points): 12 s on 16 vCPUs (AMD EPYC).", "Together these used 44 vCPU-minutes."]}}